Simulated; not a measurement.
{"material": "amorphous SiO₂/largely crystalline HfO₂ with an oxide layer of 50% La and 50% U", "family": "dipole layers between amorphous silica and largely crystalline hafnia", "design": {"dopant": "U", "codopant": "La", "share": 50}, "added_cations_1e14_per_cm2": {"La": 3.63, "U": 3.63}, "method": "Learned potentials made this structure. NEP89 quenched the two films, and PET-MAD relaxed them, and then, with every mass set to 25 u, melted the middle of the stack at 5000 K, held it at 3200 K for 4.5 ps, cooled it to 1400 K in 9 ps and then to 100 K, and relaxed it. r²SCAN at 500 eV (PAW, Γ point, dipole correction) then relaxed it for up to 12 steps, towards 0.12 eV/Å. Atoms tagged 0 stayed where the potentials put them, and those tagged 2 moved as one body. The undoped stacks' and crystalline oxides' values were calculated beforehand in the DFT code, with the same PAW files. A threshold shift is the vacuum step of a blank, which is the same stack with a layer of HfO₂, less this stack's.", "check_against_measurements": "This method missed its check: for six elements, differences between mean shifts were 0.32 V off, where 0.25 was allowed and predicting no change gives 0.44. That supports a large change's direction, and not its size. The other quantities are unchecked. No measured shift was compared for U.", "limits": "There is no silicon channel, gate metal or fixed charge, and the layer was put at the interface by hand. The potentials have no explicit long-range electrostatics. PET-MAD's energies favour large dipoles more than r²SCAN's do, so it probably exaggerates differences between layers. The slab's free faces can set its gap. The melt's height is fixed by an assumed volume for each oxide, which the added thickness mostly repeats.", "note": "This is one small glass. Its step scatters from glass to glass by 0.6 to 1.2 V, depending on the layer, so only the mean of many is a prediction. A state's shares are as the DFT code divides it among the atoms, and another division would give other shares.", "zero_of_the_shifts": "The blank only adds HfO₂ to HfO₂, which should shift nothing, yet its vacuum step lies 0.26 ± 0.05 V from that of the stack with no layer, for an unknown cause. So the zero of these shifts is unsure by about that much, and those from the blank were mostly more negative than the measured ones.", "threshold_shift_of_all_cells_V": {"mean": -0.339, "standard_error": 0.064, "cells": 125, "mean_from_the_stack_with_no_layer": -0.081}, "r2SCAN": {"vacuum_step_hafnia_less_silica_eV": -1.124, "slab_gap_eV": 1.213, "highest_filled_state_shares": {"O": 0.95, "Si": 0.0, "Hf": 0.05, "U": 0.0, "La": 0.0}, "lowest_empty_state_shares": {"O": 0.11, "Si": 0.0, "Hf": 0.01, "U": 0.88, "La": 0.0}, "threshold_shift_V": -0.166, "largest_force_left_eV_per_angstrom": 0.074, "dopants": {"La": {"effective_coordination_number": 5.59, "oxygen_bond_angstrom": 2.437, "share_of_its_oxygens_on_Si": 0.36, "share_of_its_oxygens_on_Hf": 0.6}, "U": {"effective_coordination_number": 4.47, "oxygen_bond_angstrom": 2.017, "share_of_its_oxygens_on_Si": 0.17, "share_of_its_oxygens_on_Hf": 0.61}}, "Si_O_Si_bridges": 43, "oxygens_on_one_Si": 10, "O_O_bonds": 0}, "structure_from_the_learned_potentials": {"cell_angstrom": [10.5, 10.5, 30.0], "elements": "O Si O Si O O O Si Si Si Si O O O O O O O Si O O O O O O O O Si Si O O O Si Si Si Si O O O O O Si O Si Si O O Si O O O Si Si Si O O Si O O O O O O O O O O Si Si O O Si O O O Hf Hf O O O O Hf Hf O O Hf O O O Hf Hf O Hf O O O O O O Hf Hf Hf O Hf Hf O O O O O O O O O Hf Hf Hf O O O O Hf Hf O O O Hf O O Hf O Hf Hf O Hf O O O O Hf O O O O O O O O O U La O O O O La U O O La O U O O O O O La U O", "tags": "00011100100010000111001100100010110000110000111000011111110011111011111012211122112222122111112111222211121111111112222122222211112121212212222211111111111111111111111111", "positions_angstrom": [[5.39, 8.342, 5.791], [2.246, 3.444, 5.875], [2.34, 6.485, 7.859], [3.569, 9.159, 10.773], [8.979, 5.401, 10.503], [6.257, 9.204, 12.757], [1.194, 2.421, 5.158], [0.856, 8.887, 6.374], [7.785, 4.447, 10.047], [4.861, 2.137, 6.49], [2.404, 6.354, 6.23], [0.125, 1.775, 7.483], [9.603, 9.45, 10.586], [1.341, 10.381, 5.936], [5.27, 7.155, 8.107], [6.27, 3.005, 6.502], [5.158, 4.375, 8.35], [3.52, 3.122, 10.179], [2.756, 1.774, 10.716], [5.574, 6.603, 12.723], [3.773, 2.955, 5.583], [7.704, 4.504, 8.386], [6.021, 4.871, 15.625], [2.642, 2.222, 12.309], [3.962, 6.274, 5.862], [1.108, 8.76, 7.971], [2.494, 8.227, 9.98], [6.443, 4.4, 7.354], [5.823, 9.786, 6.405], [7.312, 9.922, 5.816], [7.537, 0.366, 10.183], [1.628, 7.661, 5.635], [5.926, 5.06, 12.356], [7.137, 1.745, 10.859], [0.986, 2.712, 8.463], [5.941, 8.342, 8.963], [6.418, 5.698, 6.362], [5.719, 9.681, 8.034], [3.41, 0.297, 10.541], [0.383, 8.947, 12.978], [4.353, 1.982, 8.041], [0.433, 1.247, 5.979], [5.031, 0.62, 5.932], [8.786, 10.09, 6.369], [9.98, 9.986, 12.126], [5.032, 8.638, 10.27], [3.367, 8.953, 12.356], [1.553, 7.498, 8.873], [9.752, 8.802, 6.106], [9.444, 0.815, 5.517], [1.853, 4.984, 5.54], [3.545, 3.208, 13.389], [0.054, 5.146, 10.177], [6.061, 7.846, 13.634], [10.476, 1.0, 12.076], [0.82, 4.67, 11.484], [7.051, 0.014, 13.304], [5.905, 2.356, 10.052], [0.121, 3.906, 9.11], [8.699, 10.322, 7.984], [7.527, 8.338, 9.324], [6.425, 4.966, 10.796], [4.402, 2.372, 14.43], [0.459, 6.594, 9.584], [1.454, 1.806, 9.741], [2.088, 3.343, 7.474], [2.268, 4.009, 14.061], [8.425, 9.719, 9.487], [4.747, 3.038, 9.176], [8.211, 2.971, 10.702], [6.833, 1.376, 12.419], [5.295, 6.881, 6.505], [1.648, 1.572, 17.753], [7.785, 0.533, 24.838], [7.457, 9.283, 23.025], [4.883, 5.447, 17.184], [7.444, 0.684, 19.403], [3.625, 5.496, 18.919], [10.226, 0.538, 24.787], [4.928, 9.289, 22.829], [0.76, 7.55, 15.471], [2.613, 7.389, 18.452], [1.095, 4.033, 23.314], [2.534, 4.031, 24.84], [4.976, 7.537, 24.787], [8.931, 5.783, 24.414], [9.297, 0.114, 19.913], [7.785, 4.033, 24.842], [2.208, 2.283, 23.026], [10.261, 2.169, 20.731], [5.526, 9.107, 16.611], [10.174, 3.007, 18.733], [7.201, 3.934, 19.808], [6.302, 9.538, 19.055], [2.535, 0.532, 24.84], [6.754, 0.221, 14.877], [8.304, 2.365, 20.47], [0.969, 0.621, 21.187], [7.457, 2.284, 23.026], [3.68, 5.782, 24.415], [3.68, 9.281, 24.414], [6.345, 4.034, 23.315], [9.492, 7.759, 19.881], [10.409, 5.959, 20.611], [0.211, 9.247, 20.498], [2.207, 9.283, 23.025], [3.929, 3.534, 17.243], [8.574, 5.318, 20.131], [4.997, 8.245, 14.824], [0.624, 3.995, 21.087], [1.432, 9.19, 18.887], [5.882, 3.879, 21.196], [3.073, 3.028, 19.924], [4.585, 4.189, 12.576], [4.736, 2.132, 20.695], [1.094, 0.533, 23.314], [8.931, 2.283, 24.415], [10.226, 4.038, 24.784], [10.18, 2.29, 22.83], [1.074, 7.524, 21.252], [7.786, 7.533, 24.839], [1.095, 7.533, 23.312], [8.93, 9.283, 24.414], [2.535, 7.531, 24.838], [10.179, 9.292, 22.828], [10.179, 5.792, 22.828], [5.092, 9.159, 20.697], [5.343, 7.334, 17.558], [6.477, 5.02, 18.326], [1.409, 5.556, 15.203], [2.207, 5.781, 23.025], [2.932, 0.09, 18.145], [6.345, 7.533, 23.314], [6.03, 2.256, 19.118], [6.344, 0.532, 23.313], [10.074, 5.06, 14.373], [7.458, 5.782, 23.028], [10.226, 7.538, 24.785], [0.988, 4.007, 16.62], [3.68, 2.282, 24.416], [4.93, 2.288, 22.831], [4.975, 4.037, 24.786], [4.976, 0.534, 24.786], [4.929, 5.791, 22.83], [8.174, 1.309, 17.627], [4.712, 0.429, 17.078], [7.511, 7.373, 14.289], [6.138, 0.568, 21.19], [7.508, 8.841, 16.84], [8.042, 5.25, 15.065], [5.923, 2.218, 16.052], [10.115, 1.006, 15.545], [2.479, 6.7, 13.776], [2.17, 10.222, 14.76], [8.623, 10.028, 13.142], [7.456, 7.298, 18.908], [10.025, 2.164, 16.984], [3.272, 8.831, 17.129], [6.348, 7.704, 21.111], [0.236, 3.073, 12.856], [7.229, 4.569, 13.253], [2.29, 4.006, 18.352], [8.66, 6.256, 16.553], [3.835, 0.401, 19.916], [8.408, 3.335, 15.851], [1.103, 5.888, 18.943], [2.817, 6.014, 16.66], [9.185, 8.85, 15.35], [2.304, 8.546, 14.147], [3.695, 8.078, 19.89]]}, "structure_after_r2SCAN": {"cell_angstrom": [10.5, 10.5, 30.0], "elements": "O Si O Si O O O Si Si Si Si O O O O O O O Si O O O O O O O O Si Si O O O Si Si Si Si O O O O O Si O Si Si O O Si O O O Si Si Si O O Si O O O O O O O O O O Si Si O O Si O O O Hf Hf O O O O Hf Hf O O Hf O O O Hf Hf O Hf O O O O O O Hf Hf Hf O Hf Hf O O O O O O O O O Hf Hf Hf O O O O Hf Hf O O O Hf O O Hf O Hf Hf O Hf O O O O Hf O O O O O O O O O U La O O O O La U O O La O U O O O O O La U O", "tags": "00011100100010000111001100100010110000110000111000011111110011111011111012211122112222122111112111222211121111111112222122222211112121212212222211111111111111111111111111", "positions_angstrom": [[5.39, 8.342, 5.791], [2.246, 3.444, 5.875], [2.34, 6.485, 7.859], [3.564, 9.159, 10.739], [8.983, 5.376, 10.521], [6.262, 9.167, 12.568], [1.194, 2.421, 5.158], [0.856, 8.887, 6.374], [7.804, 4.428, 10.025], [4.861, 2.137, 6.49], [2.404, 6.354, 6.23], [0.125, 1.775, 7.483], [9.591, 9.332, 10.555], [1.341, 10.381, 5.936], [5.27, 7.155, 8.107], [6.27, 3.005, 6.502], [5.158, 4.375, 8.35], [3.503, 3.11, 10.141], [2.76, 1.739, 10.644], [5.49, 6.564, 12.527], [3.773, 2.955, 5.583], [7.704, 4.504, 8.386], [5.895, 4.893, 15.307], [2.606, 2.157, 12.229], [3.962, 6.274, 5.862], [1.108, 8.76, 7.971], [2.484, 8.208, 9.99], [6.443, 4.4, 7.354], [5.823, 9.786, 6.405], [7.312, 9.922, 5.816], [7.569, 0.338, 10.187], [1.628, 7.661, 5.635], [5.846, 5.018, 12.209], [7.139, 1.721, 10.828], [0.986, 2.712, 8.463], [5.941, 8.342, 8.963], [6.418, 5.698, 6.362], [5.719, 9.681, 8.034], [3.428, 0.281, 10.448], [0.343, 8.873, 12.975], [4.353, 1.982, 8.041], [0.433, 1.247, 5.979], [5.031, 0.62, 5.932], [8.786, 10.09, 6.369], [9.967, 9.897, 12.069], [5.021, 8.623, 10.26], [3.338, 9.016, 12.328], [1.553, 7.498, 8.873], [9.752, 8.802, 6.106], [9.444, 0.815, 5.517], [1.853, 4.984, 5.54], [3.481, 3.172, 13.263], [0.065, 5.164, 10.165], [6.002, 7.804, 13.415], [10.496, 0.883, 11.94], [0.863, 4.714, 11.454], [7.018, -0.047, 13.208], [5.896, 2.324, 10.042], [0.121, 3.906, 9.11], [8.699, 10.322, 7.984], [7.522, 8.314, 9.306], [6.398, 4.928, 10.684], [4.32, 2.313, 14.293], [0.419, 6.611, 9.542], [1.437, 1.784, 9.719], [2.088, 3.343, 7.474], [2.226, 3.997, 13.912], [8.429, 9.681, 9.466], [4.751, 3.036, 9.168], [8.22, 2.943, 10.678], [6.826, 1.358, 12.392], [5.295, 6.881, 6.505], [1.513, 1.488, 17.445], [7.761, 0.468, 24.44], [7.433, 9.218, 22.626], [4.8, 5.468, 16.872], [7.454, 0.604, 19.018], [3.544, 5.529, 18.686], [10.202, 0.473, 24.389], [4.905, 9.224, 22.43], [0.725, 7.49, 15.396], [2.475, 7.4, 18.08], [1.071, 3.968, 22.915], [2.51, 3.967, 24.442], [4.952, 7.473, 24.388], [8.907, 5.718, 24.015], [9.226, 0.016, 19.666], [7.761, 3.968, 24.444], [2.184, 2.218, 22.627], [10.226, 2.087, 20.365], [5.553, 9.13, 16.358], [10.118, 3.005, 18.411], [7.19, 3.853, 19.39], [6.22, 9.517, 18.644], [2.511, 0.467, 24.441], [6.618, 0.097, 14.768], [8.273, 2.284, 20.072], [0.957, 0.555, 20.791], [7.433, 2.22, 22.628], [3.656, 5.718, 24.016], [3.657, 9.217, 24.015], [6.321, 3.97, 22.916], [9.445, 7.685, 19.549], [10.332, 5.9, 20.269], [0.155, 9.174, 20.181], [2.183, 9.218, 22.627], [3.836, 3.538, 17.025], [8.518, 5.246, 19.772], [4.964, 8.202, 14.608], [0.627, 3.93, 20.667], [1.318, 9.145, 18.504], [5.892, 3.798, 20.783], [3.049, 2.982, 19.64], [4.528, 4.138, 12.452], [4.742, 2.068, 20.308], [1.07, 0.468, 22.916], [8.907, 2.219, 24.017], [10.202, 3.974, 24.385], [10.156, 2.225, 22.431], [1.063, 7.446, 20.851], [7.762, 7.468, 24.441], [1.071, 7.468, 22.913], [8.906, 9.218, 24.016], [2.511, 7.467, 24.439], [10.155, 9.227, 22.43], [10.155, 5.727, 22.43], [5.028, 9.143, 20.307], [5.273, 7.324, 17.24], [6.381, 4.975, 17.981], [1.327, 5.525, 14.959], [2.183, 5.717, 22.627], [2.823, 0.032, 17.805], [6.321, 7.468, 22.915], [6.037, 2.174, 18.668], [6.32, 0.468, 22.915], [9.963, 4.978, 14.208], [7.434, 5.717, 22.629], [10.202, 7.473, 24.386], [0.947, 4.0, 16.382], [3.656, 2.217, 24.017], [4.906, 2.224, 22.433], [4.951, 3.972, 24.388], [4.952, 0.47, 24.387], [4.905, 5.727, 22.432], [8.338, 1.139, 17.254], [4.599, 0.381, 16.807], [7.453, 7.305, 14.059], [6.123, 0.511, 20.783], [7.513, 8.752, 16.61], [7.938, 5.228, 14.85], [5.813, 2.2, 15.908], [10.186, 1.565, 14.928], [2.488, 6.744, 13.684], [2.057, 10.262, 14.682], [8.604, 10.0, 13.084], [7.382, 7.224, 18.608], [10.023, 2.282, 16.622], [3.134, 8.773, 16.699], [6.275, 7.674, 20.708], [0.173, 2.973, 12.667], [7.168, 4.496, 13.075], [2.24, 4.059, 18.168], [8.63, 6.266, 16.289], [3.776, 0.388, 19.553], [8.216, 3.389, 15.815], [1.014, 5.835, 18.573], [2.749, 5.948, 16.424], [9.188, 8.682, 15.161], [2.324, 8.57, 14.136], [3.612, 8.148, 19.44]]}, "run_times": ["melt and quench of 2 cells with the learned potential PET-MAD, 64 runs (170 atoms): 2,102 to 7,234 s each on 4 vCPUs (AMD EPYC, Intel Xeon).", "r²SCAN relaxation, 128 runs (170 atoms): 391 to 4,549 s each on 16 vCPUs (AMD EPYC, Intel Xeon).", "HSE06 single point, 4 runs (170 atoms): 601 to 2,364 s each on 16 vCPUs (AMD EPYC, Intel Xeon)."]}